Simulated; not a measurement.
{"formula": "BaLaBiCuO5", "space_group": "P4mm", "property": "refractive index and optical absorption", "method": {"name": "r²SCAN by independent particles, moved to HSE06's gap, without excitons, local fields, phonons or spin–orbit coupling", "program": "dft", "known_error": "We have no test on magnets, and in our tests on 54 other crystals with direct gaps over 1.2 eV, it missed the refractive index measured below the gap by 3% on average."}, "notes": ["The onsets share the error of HSE06's gap. In our tests on nine magnetic oxides of copper, HSE06's gap was always wider than the measured one, by 1.4 eV on average.", "The remaining notes are on the crystal's structure and ground state.", "r²SCAN binds monovalent Cu in oxides too weakly against divalent Cu and the metal, by about 0.1 eV for each Cu atom in our test against measurement. So it makes Cu₂O unstable against CuO and Cu, though the real one is stable.", "r²SCAN can choose the wrong magnetic order, or give one to a crystal that really has none."], "caution": "Some of these results are doubtful; see the notes after them.", "values": {"refractive_index_at_long_wavelengths": 2.46, "electronic_permittivity": 6.03, "refractive_index_at_589_nm": 2.09, "refractive_index_at_589_nm_by_polarisation": {"across c": 2.2, "along c": 1.87}, "birefringence_at_long_wavelengths": 0.215, "birefringence_at_589_nm": 0.335, "abbe_number": null, "onset_of_direct_absorption_at_1_per_μm_eV": 1.73, "onset_above_band_gap_eV": 0.17, "onset_of_direct_absorption_at_10_per_μm_eV": 1.79, "direct_absorption_at_589_nm_per_μm": 12, "efficiency_of_an_ideal_solar_cell_0.5_μm_thick_by_direct_absorption_percent": 28.0}, "structure": {"cell": {"a": 3.995, "c": 9.119}, "sites": [["Ba", "1a", 0, 0, 0], ["La", "1a", 0, 0, 0.3964], ["Bi", "1b", 0.5, 0.5, 0.673], ["Cu", "1b", 0.5, 0.5, 0.1965], ["O", "1b", 0.5, 0.5, 0.9338], ["O", "2c", 0.5, 0, 0.2187], ["O", "2c", 0.5, 0, 0.5579]], "relaxed_in": "r²SCAN", "starting_structure": "a calculated one from the Alexandria database"}, "ground_state": {"method": "r²SCAN", "program": "dft", "energy_above_hull_meV_per_atom": 82, "magnetic_order": "antiferromagnetic"}, "notes_on_the_results": {"notes": ["Every transition is moved up by 1.39 eV, which makes the least direct gap 1.56 eV, as in HSE06. That is also its band gap.", "The transition across r²SCAN's least direct gap is forbidden or nearly so: its Kane energy 2|p|²/m is under 0.01 eV. No transition at that point up to 3.0 eV higher has a mean Kane energy of 1 eV.", "Some polarisation reaches 1 per μm at 1.59 eV, and at 1.74 eV all of them do, a spread of 0.15 eV. By axis, it is first reached at 1.59 eV across c and 1.73 eV along c. In between, the strongest absorption falls back to 0.94 per μm, at 1.72 eV.", "Up to 9 eV, the mean ε₂, smoothed by 0.1 eV, has peaks of 5.9 at 1.9 eV, 5.6 at 2.7 eV, 4.0 at 5.1 eV and 4.2 at 6.1 eV.", "Light of 589 nm lies above the direct gap, so the index there is the real part of a complex one, which we haven't tested and which can change fast with the wavelength. The mean index rises by 0.4106 from 656 to 486 nm, for an Abbe number of 2.7, which doesn't count, since the crystal absorbs at or near those wavelengths.", "Sunlight (AM1.5G) offers 27.0 mA/cm² above the band gap of 1.56 eV, of which a film 500 nm thick on a mirror, with no reflection at its front, absorbs 24.2. With only the radiative loss of a perfect absorber with that gap, a film's efficiency would be 28.0%. That is as uncertain as the absorption near the edge.", "The shift exceeds the gap that it corrects, so the strength of the absorption near the edge is uncertain. Where that absorption is strong, the index is uncertain too, even at long wavelengths. In a magnet one shift for all transitions is crude, and those within an ion's own shell, which colour many such crystals, are missing. If p, d or f levels of Bi form a band edge, spin–orbit coupling mixes them, which can brighten a weak or forbidden transition, though not one that parity forbids, and can shrink the spread between polarisations. r²SCAN misplaces the f levels of La, so the transitions from or to them are unreliable.", "The remaining notes are on the crystal's structure and ground state.", "Without a U, the gap in r²SCAN of a compound with moments on an open d shell can be several times too narrow."]}, "run_times": {"this_property": ["HSE06 single point (18 atoms, 32 k-points, spin-polarised): 38 s on 16 vCPUs (AMD EPYC).", "r²SCAN single point with independent-particle optics (18 atoms, 294 k-points, 147-point k-mesh for the optics, 179 bands, k·p interpolation between the k-points, spin-polarised): 78 s on 16 vCPUs (AMD EPYC).", "r²SCAN single point with independent-particle optics (18 atoms, 294 k-points, 1 k-point for the optics, 56 empty bands, spin-polarised): 69 s on 16 vCPUs (AMD EPYC).", "Together these used 49 vCPU-minutes."]}}